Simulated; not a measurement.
{"reaction": "[AsO₂(OH)₂]⁻ + C₂H₂O₄ ⇌ [As(C₂O₄)(OH)₄]⁻", "what": "Exchange of hydroxide, oxide or water for C₂H₂O₄, to give As(V) with 1 × oxalate, at a net charge of −1", "ligand": {"name": "oxalate", "as_a_neutral_molecule": "C₂H₂O₄", "SMILES_without_its_movable_protons,_and_with_its_donors_numbered": "[O-:1]C(=[O:2])C([O-:3])=[O:4]"}, "about": "An equilibrium in water at 25 °C and infinite dilution, of the sort that decides what wet etches, cleans and polishes dissolve and keep in solution. A complex here has one central atom, and is given in its lowest form found, with whatever number of bound waters that has. Ions and ligands are crossed to fill series, so many of these species would really precipitate, polymerise or react further, or form too slowly to be seen, and none of that is considered.", "series": ["Exchange of hydroxide, oxide or water for C₂H₂O₄, to give M(V) with 1 × oxalate, at a net charge of −1", "Exchange of hydroxide, oxide or water for L, with a charge of 0, to give As(V) with 1 × L, at a net charge of −1", "Exchange of hydroxide, oxide or water for C₂H₂O₄, to give As(V) with n × oxalate, at a net charge of −1", "Exchange of hydroxide, oxide or water for C₂H₂O₄, to give As(V) with 1 × oxalate, at a net charge of q"], "method": {"solvent": "There are two models of the water, both inside a continuum. The fuller one gives each solute 12 explicit outer waters, beyond any that are bound to its centre. The other has no outer waters. The continuum has no hydrogen bonds, and hydrates small or highly charged ions too weakly, so without outer waters a reaction that neutralises charge is often too favourable by many powers of ten.", "structures": "The learned potential OrbMol-v2, with a cheap continuum and corrections from DFT, searched the number of bound waters, the donors, the protons' places, the shape and the conformation. The lowest forms were then relaxed in B3LYP-D4 by PySCF, in C-PCM water with SMD's radii, with def2-SVP on H to F, def2-TZVP on heavier atoms (less the main groups' f functions), and diffuse functions on N, chalcogens and halogens. They were ranked by their free energy in ωB97M-V, the main method, less 8 kJ/mol for each bound water, which is our estimate of its gain from outer waters. The lowest was given outer waters, as were any close second and any likely form with one or two more bound waters, which may last only among outer ones. The lowest of those was then taken, by that method and the potential's vibrations, or by DFT's own where those were in doubt. It's used in every method. The model with no outer waters uses the form from which that cluster was begun, which needn't be its own lowest. Except under its clusters, a species is described below as it is with no outer waters.", "outer_waters": "The learned potential searched about 250 arrangements of the outer waters on that form, and B3LYP-D4 relaxed the whole of the likeliest cluster in which the solute keeps its protons and ligands. Its vibrations are from one-sided differences of DFT's forces, less the potential's estimate of their anharmonic error. A solute X has the chemical potential of X(H₂O)₁₂, less that of (H₂O)₁₂ at a twelfth of the liquid's concentration. One minimum so stands for the liquid's many arrangements. Bound waters may come off as it relaxes, which leaves more than 12 outer ones, and those further ones are subtracted at water's own chemical potential. The solute's conformation isn't searched again among the waters, so it may keep an inner hydrogen bond that they would really open. A free ligand, or an ion with only water's ligands, usually has the mean of two or three independent searches. Any CCSD(T) value with outer waters is ωB97M-V's, plus what CCSD(T) changes in the reaction without them, in which each proton is for this counted as H₃O⁺ less H₂O. There is none if a species has another form among the waters.", "free_energies": "All methods share the terms for nuclear motion: a rigid rotor with B3LYP-D4's unscaled harmonic vibrations, from differences of its forces, with Grimme's free-rotor entropy for modes under about 100 cm⁻¹. Small imaginary wavenumbers, which waters' nearly free turns often give, count as real. The terms include the spin's multiplicity and the symmetry number, which for a complex and its clusters is that of its donors on the nearest ideal polyhedron, halved if it's chiral and its ligand isn't. A linear complex has the whole molecule's, if that is larger. Other forms, conformers and orbital degeneracy aren't counted. Solutes are at 1 mol/L, and water is the pure liquid.", "energies": "Final energies are single points by PySCF, in the def2-TZVPD basis with density fitting, in SMD's continuum of water at 25 °C, with SMD18's radii for Br and I and at least 2 Å for each metal. Elements past Kr have def2's scalar-relativistic core potentials, and there is no other relativity, no spin–orbit coupling and no counterpoise correction. The second continuum is C-PCM, with 1.2 times the van der Waals radii (1.32 Å for H, and at least 2.4 Å for metals) and no surface tensions. The values in a vacuum are on the same structures. There most ions with two or more negative charges don't bind their last electrons, which only the basis holds in. CCSD(T) is a composite estimate of its basis limit in a vacuum, with ωB97M-V's solvation energy added: Hartree–Fock in quadruple zeta, MP2's correlation extrapolated from triple and quadruple zeta (both by PySCF), and Psi4's DLPNO-CCSD(T) less its local MP2 in triple zeta, with its normal cut-offs, but for a tight one on pairs and looser ones on triples. The bases are jun-cc-pV(n+d)Z for H, B to F and Al to Cl, cc-pwCVnZ for the d block, and aug-cc-pwCVnZ less its highest diffuse shell for the heavier p block, with core potentials from Cu on. The d block's outer cores and the heavier p block's d shells are correlated, and other cores are frozen. On 14 small reactions of ours, the local approximation was 0.014 eV (0.6% of their mean size) from canonical CCSD(T) on average, and at most 0.04 eV (3%), and bound every complex a little too weakly.", "water": "With outer waters, a water molecule's chemical potential is the step from (H₂O)₁₂ to (H₂O)₁₃, by the means of about 16 searches of each. Without them, it's that of one molecule in the continuum, at 55.34 mol/L.", "properties": "Charges, spins and Wiberg's bond orders are of ωB97M-V's orbitals in SMD, in intrinsic atomic orbitals that are built on the free atoms' Hartree–Fock orbitals. The frontier levels are that calculation's too, where the lowest empty one is often a diffuse state, and the dipole is about the centre of mass.", "tests": "Of 464 species that were searched again with twice the starts, 13 came out over 14 kJ/mol lower with outer waters, which is 2.5 powers of ten in a constant, and 13 as much higher. The largest fall was 25 kJ/mol. Of 925 searches of outer waters on ions that had several, 1 ended over 25 kJ/mol above their middle one, or the lower of two. Such a stray is left out, but wouldn't be noticed in a complex with a ligand, which nearly always has only one. In 189 reactions with no outer waters, ωB97M-V/def2-QZVPPD was 2.9 kJ/mol from the main method on average (4.2% of their free energies' mean size). In 189 reactions with no outer waters, ωB97M-V by Psi4 was 0.9 kJ/mol from the main method on average (1.3% of their free energies' mean size).", "runs": "The runs below include those on rival forms, whose warnings needn't apply to the forms that are used."}, "results": [{"model": "with 12 outer waters", "equation": "[AsO₂(OH)₂]⁻ + C₂H₂O₄ ⇌ [As(C₂O₄)(OH)₄]⁻", "known_error": "We found too few measured constants of this sort to check it. As a rough guide, this is the check of our binding constants. Against 553 binding constants that were measured, or follow from measured constants, ωB97M-V's values with 12 outer waters were 2.5 powers of ten off on average (50% of their mean size), with a mean error of +1.8.", "scatter": "Independent searches of one solute's outer waters scatter by about 6 kJ/mol, which here is a standard deviation of about 1.3 in the value.", "log₁₀ K of exchange": {"ωB97M-V": 0.6, "PBE0-D3(BJ)": -2.2, "r²SCAN-D4": -0.3, "CCSD(T)": -5.2}, "agreement": "The 4 methods differ in sign, and span 5.8. They share the structures and the model of the water, whose errors aren't in that spread."}, {"model": "with no outer waters", "equation": "[AsO₂(OH)₂]⁻ + C₂H₂O₄ ⇌ [As(C₂O₄)(OH)₄]⁻", "known_error": "We found too few measured constants of this sort to check it. As a rough guide, this is the check of our binding constants. Against 553 binding constants that were measured, or follow from measured constants, ωB97M-V's values with no outer waters were 9.3 powers of ten off on average (185% of their mean size), with a mean error of +9.3.", "log₁₀ K of exchange": {"ωB97M-V": 5.5, "PBE0-D3(BJ)": 4.7, "r²SCAN-D4": 6.8, "LC-ωPBE-D3(BJ)": 5.1, "CCSD(T)": -0.3}, "agreement": "The 5 methods differ in sign, and span 7.1, or 129% of ωB97M-V's value. They share the structures and the model of the water, whose errors aren't in that spread.", "in_another_continuum": {"ωB97M-V in C-PCM": 9.4}}], "free_energy's_parts_kJ_per_mol": {"ωB97M-V energy in a vacuum": -191.7, "ωB97M-V SMD solvation": 107.8, "B3LYP-D4 nuclear motion, with spin and symmetry": 52.7, "total with no outer waters": -31.2, "ωB97M-V change to the model with outer waters": 27.9, "total with 12 outer waters": -3.3}, "species": [{"species": "[AsO₂(OH)₂]⁻", "spin": "singlet", "coordination_number": 4, "shape": "tetrahedral", "bonds_to_the_centre": [{"donor": "O", "B3LYP-D4_lengths_Å": [1.654, 1.66], "ωB97M-V_bond_orders": [1.12, 1.11]}, {"donor": "OH", "B3LYP-D4_lengths_Å": [1.787, 1.787], "ωB97M-V_bond_orders": [0.69, 0.69]}], "ωB97M-V_charges_e": {"As": 2.11, "OH, on average": -0.45, "O, on average": -1.1}, "most_positive_proton": {"on": "O", "ωB97M-V_charge_e": 0.419, "B3LYP-D4_bond_length_Å": 0.973}, "ωB97M-V_levels_eV": {"highest filled": -10.244, "lowest empty": 0.754}, "ωB97M-V_dipole_D": 7.17, "ωB97M-V_SMD_solvation_energy_kJ_per_mol": -327.8, "CCSD_T1_diagnostic": 0.016, "B3LYP-D4_zero_point_energy_kJ_per_mol": 85.8, "symmetry_number": 2, "searched": {"relaxations by the learned potential": 264, "constitutions ranked by DFT": 10, "forms that DFT began to relax": 4}, "its_clusters_with_outer_waters": [{"hydrogen_bonds_given_to_the_outer_waters": 2, "hydrogen_bonds_taken_from_them": 6, "ωB97M-V_charge_on_them_e": -0.26, "B3LYP-D4_bonds_to_the_centre_Å": {"O": [1.666, 1.681], "OH": [1.752, 1.754]}, "ωB97M-V_chemical_potential_less_that_with_no_outer_waters_kJ_per_mol": -14.2}, {"hydrogen_bonds_given_to_the_outer_waters": 2, "hydrogen_bonds_taken_from_them": 8, "ωB97M-V_charge_on_them_e": -0.33, "B3LYP-D4_bonds_to_the_centre_Å": {"O": [1.673, 1.679], "OH": [1.744, 1.756]}, "ωB97M-V_chemical_potential_less_that_with_no_outer_waters_kJ_per_mol": -25.2}, {"hydrogen_bonds_given_to_the_outer_waters": 2, "hydrogen_bonds_taken_from_them": 7, "ωB97M-V_charge_on_them_e": -0.28, "B3LYP-D4_bonds_to_the_centre_Å": {"O": [1.665, 1.678], "OH": [1.757, 1.757]}, "ωB97M-V_chemical_potential_less_that_with_no_outer_waters_kJ_per_mol": -21.3}]}, {"species": "C₂H₂O₄", "spin": "singlet", "the_ligands'_movable_protons_are_on": {"carboxyl O": 2}, "most_positive_proton": {"on": "O", "ωB97M-V_charge_e": 0.444, "B3LYP-D4_bond_length_Å": 0.978}, "ωB97M-V_most_negative_donor's_charge_e": -0.55, "ωB97M-V_levels_eV": {"highest filled": -10.83, "lowest empty": 0.26}, "ωB97M-V_dipole_D": 4.28, "ωB97M-V_SMD_solvation_energy_kJ_per_mol": -45.9, "CCSD_T1_diagnostic": 0.0162, "B3LYP-D4_zero_point_energy_kJ_per_mol": 126.8, "symmetry_number": 1, "searched": {"relaxations by the learned potential": 176, "constitutions ranked by DFT": 1, "forms that DFT began to relax": 4}, "its_clusters_with_outer_waters": [{"hydrogen_bonds_given_to_the_outer_waters": 2, "hydrogen_bonds_taken_from_them": 3, "ωB97M-V_charge_on_them_e": 0.19, "ωB97M-V_chemical_potential_less_that_with_no_outer_waters_kJ_per_mol": -1.9}, {"hydrogen_bonds_given_to_the_outer_waters": 2, "hydrogen_bonds_taken_from_them": 2, "ωB97M-V_charge_on_them_e": 0.16, "ωB97M-V_chemical_potential_less_that_with_no_outer_waters_kJ_per_mol": -6.9}, {"hydrogen_bonds_given_to_the_outer_waters": 2, "hydrogen_bonds_taken_from_them": 4, "ωB97M-V_charge_on_them_e": 0.23, "ωB97M-V_chemical_potential_less_that_with_no_outer_waters_kJ_per_mol": -8.8}]}, {"species": "[As(C₂O₄)(OH)₄]⁻", "spin": "singlet", "coordination_number": 6, "shape": "octahedral", "opposite_each_other": ["OH and OH", "OH and carboxyl O of C₂O₄", "OH and carboxyl O of C₂O₄"], "bonds_to_the_centre": [{"donor": "carboxyl O of C₂O₄", "B3LYP-D4_lengths_Å": [1.966, 1.967], "ωB97M-V_bond_orders": [0.43, 0.43]}, {"donor": "OH", "B3LYP-D4_lengths_Å": [1.8, 1.801, 1.816, 1.816], "ωB97M-V_bond_orders": [0.68, 0.68, 0.67, 0.67]}], "ωB97M-V_charges_e": {"As": 2.11, "C₂O₄": -1.28, "OH, on average": -0.46}, "most_positive_proton": {"on": "O", "ωB97M-V_charge_e": 0.412, "B3LYP-D4_bond_length_Å": 0.971}, "ωB97M-V_levels_eV": {"highest filled": -10.352, "lowest empty": 0.595}, "ωB97M-V_dipole_D": 10.51, "ωB97M-V_SMD_solvation_energy_kJ_per_mol": -265.9, "CCSD_T1_diagnostic": 0.0156, "B3LYP-D4_zero_point_energy_kJ_per_mol": 216.1, "symmetry_number": 2, "searched": {"relaxations by the learned potential": 220, "constitutions ranked by DFT": 20, "forms that DFT began to relax": 9}, "B3LYP-D4_harmonic_wavenumbers_cm⁻¹": "68 80 141 174 177 220 246 252 263 285 293 301 310 316 340 344 360 482 553 581 608 622 630 632 795 846 909 1000 1018 1031 1036 1283 1372 1735 1754 3764 3765 3768 3770", "B3LYP-D4_atoms_Å": "As 0.000 0.000 0.000; O -1.654 -0.731 0.773; C -1.605 -1.040 2.032; O -2.532 -1.497 2.680; C -0.216 -0.772 2.674; O 0.644 -0.276 1.838; O 0.005 -1.016 3.848; O -0.465 1.652 0.592; O 0.383 -1.732 -0.387; O 1.665 0.490 -0.478; O -0.880 0.290 -1.544; H -1.039 2.065 -0.075; H 1.318 -1.787 -0.648; H 1.760 1.448 -0.350; H -0.817 -0.507 -2.096", "its_clusters_with_outer_waters": [{"hydrogen_bonds_given_to_the_outer_waters": 3, "hydrogen_bonds_taken_from_them": 6, "ωB97M-V_charge_on_them_e": -0.1, "B3LYP-D4_bonds_to_the_centre_Å": {"carboxyl O of C₂O₄": [1.946, 1.98], "OH": [1.784, 1.805, 1.806, 1.832]}, "ωB97M-V_chemical_potential_less_that_with_no_outer_waters_kJ_per_mol": 1.8}], "the_first_cluster's_B3LYP-D4_atoms_Å": "As 0.000 0.000 0.000; O -1.083 -0.479 1.587; C -0.560 -0.163 2.730; O -1.101 -0.289 3.817; C 0.881 0.401 2.600; O 1.296 0.459 1.376; O 1.541 0.744 3.570; O -0.584 1.714 0.278; O 0.618 -1.695 0.033; O 1.213 0.490 -1.246; O -1.402 -0.391 -1.031; H -1.285 1.942 -0.353; H 1.596 -1.727 -0.138; H 0.953 1.325 -1.724; H -1.153 -1.088 -1.707; O -1.901 1.579 -2.975; H -1.044 2.061 -2.935; H -1.812 0.904 -2.267; O 1.102 3.686 1.165; H 0.538 2.941 0.849; H 1.959 3.271 1.432; O -1.798 -0.331 -4.941; H -1.824 0.437 -4.314; H -1.136 -0.092 -5.606; O 1.233 4.898 -1.265; H 1.259 4.521 -0.347; H 2.131 5.222 -1.433; O 3.776 0.852 -0.261; H 4.334 1.207 -0.970; H 2.862 0.829 -0.633; O 3.461 2.476 2.011; H 3.019 1.882 2.646; H 3.638 1.904 1.228; O -0.084 4.124 3.635; H 0.330 4.019 2.746; H -0.508 4.994 3.608; O 0.649 2.684 -2.703; H 1.191 2.685 -3.506; H 0.876 3.524 -2.220; O -0.795 -2.088 -3.032; H 0.181 -1.989 -3.093; H -1.142 -1.536 -3.772; O 0.708 -3.047 2.462; H 0.647 -2.564 1.607; H 1.546 -3.530 2.406; O 3.301 -1.959 -0.531; H 3.644 -1.055 -0.366; H 3.083 -1.951 -1.486; O 1.954 -1.485 -2.975; H 2.333 -1.122 -3.789; H 1.700 -0.702 -2.426"}], "run_times": ["a search by a learned potential (OrbMol-v2, with a cheap continuum), with single points by B3LYP-D4 in C-PCM water in PySCF, 3 runs (3 to 13 atoms): 18 to 63 s each on 8 vCPUs (AMD EPYC, Intel Xeon).", "relaxation of the likeliest forms by B3LYP-D4 in C-PCM water, in PySCF, 2 runs (13 to 18 atoms): 96 to 412 s each on 8 vCPUs (AMD EPYC, Intel Xeon).", "a search by a learned potential (OrbMol-v2, with a cheap continuum), with single points and forces by B3LYP-D4 in C-PCM water in PySCF (13 atoms): 88 s on 8 vCPUs (AMD EPYC).", "relaxation of the likeliest forms by B3LYP-D4 in C-PCM water, in PySCF, 2 runs (3 to 8 atoms): 17 to 76 s each on 4 vCPUs (AMD EPYC).", "vibrations by B3LYP-D4 in C-PCM water, in PySCF, 3 runs (3 to 8 atoms): 5 to 92 s each on 4 vCPUs (AMD EPYC).", "def2-TZVPD single points in PySCF, in four functionals in SMD water, and in ωB97M-V also in C-PCM and a vacuum, 10 runs (3 to 15 atoms): 11 to 596 s each on 4 vCPUs (AMD EPYC, Intel Xeon).", "a search for forms with more bound waters by a learned potential (OrbMol-v2, with a cheap continuum), with single points by B3LYP-D4 in C-PCM water in PySCF (13 atoms): 39 s on 8 vCPUs (AMD EPYC).", "a search of outer waters by a learned potential (OrbMol-v2, with a cheap continuum), 7 runs (43 to 51 atoms): 589 to 1,092 s each on 32 vCPUs (AMD EPYC).", "relaxation with outer waters by B3LYP-D4 in C-PCM water, in PySCF, 7 runs (43 to 51 atoms): 292 to 1,207 s each on 16 vCPUs (AMD EPYC, Intel Xeon).", "vibrations with outer waters by B3LYP-D4 in C-PCM water, in PySCF, 8 runs (43 to 51 atoms): 1,257 to 2,569 s each on 32 vCPUs (AMD EPYC, Intel Xeon).", "def2-TZVPD single points in PySCF, in three functionals in SMD water, 6 runs (43 to 44 atoms): 516 to 722 s each on 16 vCPUs (AMD EPYC, Intel Xeon).", "a search by a learned potential (OrbMol-v2, with a cheap continuum), with single points and forces by B3LYP-D4 in C-PCM water in PySCF (18 atoms): 242 s on 16 vCPUs (AMD EPYC).", "vibrations by B3LYP-D4 in C-PCM water, in PySCF (15 atoms): 280 s on 16 vCPUs (Intel Xeon).", "def2-TZVPD single points in PySCF, in three functionals in SMD water (51 atoms): 584 s on 32 vCPUs (AMD EPYC)."]}